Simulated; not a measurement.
{"formula": "ZrIr", "space_group": "Cmcm", "property": "orbital make-up of the electronic states", "method": {"name": "r²SCAN, with Löwdin's projections of the states", "program": "our DFT code", "known_error": "In our tests on 61 crystals, our DFT code and VASP agreed within 0.05 eV on a centre and 1 point on a share nine times in ten, but another choice of orbitals often changes a share by 10 to 60% of itself, and typically moves a centre by 0.1 eV, or by 0.3 for an early metal's d and 0.7 for a metal's p."}, "notes": ["Our DFT code projects the states on free atoms' orbitals, made orthogonal by Löwdin's method, and our own script averages over energy, so counts and shares are approximate.", "A shell's centre is the mean energy of the middle 80% of its filled states, over all its element's atoms, and its marks are the means around their 10% and 90% points. Its count includes its share of the bonds, so a formally empty shell has one too.", "Energies are from the Fermi level, and states are counted down to −12 eV, or −17 for Zr 4d. A shell may have gaps between its marks, so its centre is a mean and needn't be a level. Weight in a distant band can pull a mark far out, and the centre too.", "Densities of states are of both spins, and are converged to about 5%, except beside narrow peaks and in dips. Those at the Fermi level are averaged over about 0.1 eV, so beside a steep edge they take in its tail.", "The rest of the states lies in shells that aren't named, such as most elements' outer s, or in no orbital, as between the atoms. Most metals' empty p shells aren't projected on, so their neighbours' counts and shares take in part of that weight.", "These states are calculated without spin–orbit coupling, which would split Ir 5d.", "The remaining notes are on the crystal's structure and ground state.", "A crystal with this formula and space group has been made, but this one began from another, predicted structure, and needn't have the same arrangement of atoms."], "caution": "The crystal's structure or ground state is in some doubt; see the notes after the results.", "values": {"filled_shells": {"Zr 4d": {"electrons_per_atom": 3.0, "centre_eV": -2.78, "lower_mark_eV": -5.0, "upper_mark_eV": -0.4}, "Ir 5d": {"electrons_per_atom": 8.0, "centre_eV": -2.99, "lower_mark_eV": -4.6, "upper_mark_eV": -1.4}}, "states_at_the_fermi_level_per_eV_per_atom": 0.64, "mean_states_per_eV_per_atom_in_ranges_from_the_fermi_level": {"−1.5 to 0 eV": 0.63, "−0.3 to 0 eV": 0.71, "0 to 0.3 eV": 0.61, "0 to 1.5 eV": 0.6}, "shares_at_the_fermi_level_percent": {"Zr 4d": 56, "Ir 5d": 22, "the rest": 22}, "states_at_the_fermi_level_per_eV_per_atom_of_its_element": {"Zr 4d": 0.71, "Ir 5d": 0.28}}, "structure": {"cell": {"a": 3.178, "b": 10.214, "c": 4.484}, "sites": [["Zr", "4c", 0, 0.1424, 0.25], ["Ir", "4c", 0, 0.4076, 0.25]], "relaxed_in": "r²SCAN", "starting_structure": "a guess, made by putting other elements into another crystal's structure, and relaxing or resizing it with learned potentials"}, "ground_state": {"method": "r²SCAN", "program": "our DFT code", "energy_above_hull_meV_per_atom": 32, "magnetic_order": "none"}, "notes_on_the_results": {"notes": ["Within 1.5 eV of the Fermi level the density of states, per eV and atom and averaged over about 0.1 eV, is highest (1.64) at the lower end of that range. Within 1.5 eV of the Fermi level it is lowest (0.24) at +0.90 eV.", "The remaining notes are on the crystal's structure and ground state.", "The crystal lies 32 meV per atom above another structure of this formula, one from the Materials Project in space group Cmcm too but with its atoms arranged differently."]}, "run_times": {"this_property": ["Our DFT code, r²SCAN single point with density of states (4 atoms, 1,152 k-points, 7,260-point k-mesh for the density of states): 20 s on 16 vCPUs (Intel Xeon)."]}}